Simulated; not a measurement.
{"formula": "ScZr3Ni8", "space_group": "R3m", "property": "orbital make-up of the electronic states", "method": {"name": "r²SCAN, with Löwdin's projections of the states", "program": "our DFT code", "known_error": "In our tests on 61 crystals, our DFT code and VASP agreed within 0.05 eV on a centre and 1 point on a share nine times in ten, but another choice of orbitals often changes a share by 10 to 60% of itself, and typically moves a centre by 0.1 eV, or by 0.3 for an early metal's d and 0.7 for a metal's p."}, "notes": ["Our DFT code projects the states on free atoms' orbitals, made orthogonal by Löwdin's method, and our own script averages over energy, so counts and shares are approximate.", "A shell's centre is the mean energy of the middle 80% of its filled states, over all its element's atoms, and its marks are the means around their 10% and 90% points. Its count includes its share of the bonds, so a formally empty shell has one too.", "Energies are from the Fermi level, and states are counted down to −12 eV, or −17 for Sc 3d and Zr 4d. A shell may have gaps between its marks, so its centre is a mean and needn't be a level. Weight in a distant band can pull a mark far out, and the centre too.", "Densities of states are of both spins, and are converged to about 5%, except beside narrow peaks and in dips. Those at the Fermi level are averaged over about 0.1 eV, so beside a steep edge they take in its tail.", "The rest of the states lies in shells that aren't named, such as most elements' outer s, or in no orbital, as between the atoms. Most metals' empty p shells aren't projected on, so their neighbours' counts and shares take in part of that weight.", "The d shell of Sc is wide enough to take in part of the neighbours' states, so its weight in the filled states and at the Fermi level can be too high."], "values": {"filled_shells": {"Sc 3d": {"electrons_per_atom": 1.9, "centre_eV": -2.46, "lower_mark_eV": -4.6, "upper_mark_eV": -0.4}, "Zr 4d": {"electrons_per_atom": 3.2, "centre_eV": -2.7, "lower_mark_eV": -4.8, "upper_mark_eV": -0.5}, "Ni 3d": {"electrons_per_atom": 8.8, "centre_eV": -2.3, "lower_mark_eV": -3.8, "upper_mark_eV": -0.9}}, "states_at_the_fermi_level_per_eV_per_atom": 0.73, "mean_states_per_eV_per_atom_in_ranges_from_the_fermi_level": {"−1.5 to 0 eV": 1.32, "−0.3 to 0 eV": 0.71, "0 to 0.3 eV": 0.82, "0 to 1.5 eV": 1.08}, "shares_at_the_fermi_level_percent": {"Ni 3d": 49, "Zr 4d": 26, "Sc 3d": 6, "the rest": 19}, "states_at_the_fermi_level_per_eV_per_atom_of_its_element": {"Sc 3d": 0.51, "Zr 4d": 0.77, "Ni 3d": 0.54}}, "structure": {"cell": {"a": 4.875, "c": 23.916}, "sites": [["Sc", "3a", 0, 0, 0], ["Zr", "3a", 0, 0, 0.1241], ["Zr", "3a", 0, 0, 0.5066], ["Zr", "3a", 0, 0, 0.6325], ["Ni", "3a", 0, 0, 0.3159], ["Ni", "3a", 0, 0, 0.8158], ["Ni", "9b", 0.1653, 0.8347, 0.3995], ["Ni", "9b", 0.1676, 0.8324, 0.8985]], "relaxed_in": "r²SCAN", "starting_structure": "a calculated one from the Alexandria database"}, "ground_state": {"method": "r²SCAN", "program": "our DFT code", "energy_above_hull_meV_per_atom": 33, "magnetic_order": "none"}, "notes_on_the_results": {"notes": ["Within 1.5 eV of the Fermi level the density of states, per eV and atom and averaged over about 0.1 eV, is highest (3.01) at −1.45 eV. It stays above half of that from −1.68 to −1.02 eV, which reaches beyond those 1.5 eV. Within 1.5 eV of the Fermi level it is lowest (0.32) at the upper end of that range."]}, "run_times": {"this_property": ["Our DFT code, r²SCAN single point with density of states (12 atoms, 9×9×9 k-mesh, 16×16×16 k-mesh for the density of states): 2.9 min on 16 vCPUs (Intel Xeon)."]}}